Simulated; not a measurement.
{"formula": "Ba5Bi2OSe", "space_group": "P4/mmm", "property": "refractive index and optical absorption", "method": {"name": "r²SCAN+rVV10 by independent particles, moved to HSE06's gap, without excitons, local fields, phonons or spin–orbit coupling", "program": "dft", "known_error": "In our test on PbTe, whose gap spin–orbit coupling nearly closes, this method falsely made it a solar cell of 28% efficiency."}, "notes": ["If p, d or f levels of Bi form a band edge, spin–orbit coupling mixes them, which can shrink the spread between polarisations.", "The onsets share the error of HSE06's gap. In our tests on 56 compounds of Tl, Pb or Bi, HSE06 without spin–orbit coupling missed the measured gap by 0.5 eV on average, and was usually too wide.", "The remaining notes are on the crystal's structure and ground state.", "The ground state's two gaps alone don't show whether spin–orbit coupling has inverted the bands.", "Without spin–orbit coupling, the gap in r²SCAN+rVV10 of a compound of Pb, Bi or Po can be far wider than the real one, as it is in PbTe and Bi₂Te₃.", "With spin–orbit coupling a gap in r²SCAN+rVV10 is usually too narrow, unless the bands are inverted, so it needn't be nearer the real one than the gap without."], "caution": "Some of these results are doubtful; see the notes after them.", "structure": {"cell": {"a": 5.183, "c": 12.556}, "sites": [["Ba", "1a", 0, 0, 0], ["Ba", "2e", 0, 0.5, 0.5], ["Ba", "2h", 0.5, 0.5, 0.2504], ["Bi", "2g", 0, 0, 0.2909], ["O", "1d", 0.5, 0.5, 0.5], ["Se", "1c", 0.5, 0.5, 0]], "relaxed_in": "r²SCAN+rVV10", "starting_structure": "a calculated one from the Alexandria database"}, "values": {"refractive_index_at_long_wavelengths": 2.82, "electronic_permittivity": 7.94, "refractive_index_at_589_nm": 3.33, "refractive_index_at_589_nm_by_polarisation": {"across c": 3.2, "along c": 3.57}, "birefringence_at_long_wavelengths": 0.032, "birefringence_at_589_nm": 0.372, "abbe_number": null, "onset_of_direct_absorption_at_1_per_μm_eV": 1.05, "onset_above_band_gap_eV": 0.04, "onset_of_direct_absorption_at_10_per_μm_eV": 1.8, "direct_absorption_at_589_nm_per_μm": 18, "efficiency_of_an_ideal_solar_cell_0.5_μm_thick_by_direct_absorption_percent": 29.4}, "ground_state": {"method": "r²SCAN+rVV10", "program": "dft", "energy_above_hull_meV_per_atom": 53, "magnetic_order": "none"}, "notes_on_the_results": {"notes": ["Spin–orbit coupling takes much of HSE06's gap, so this spectrum, which lacks it, may be far from the real one.", "Every transition is moved up by 0.25 eV, which makes the least direct gap 1.01 eV, as in HSE06. That is also its band gap.", "The transition across r²SCAN+rVV10's least direct gap, at Γ, is allowed: its Kane energy 2|p|²/m is 2.04 eV, as a mean over polarisations (3.1 across c and 0.00 along c). That is summed over the 2 transitions within about 0.03 eV of the lowest.", "Some polarisation reaches 1 per μm at 1.03 eV, and at 1.71 eV all of them do, a spread of 0.67 eV. By axis, it is first reached at 1.03 eV across c and 1.71 eV along c.", "Up to 8 eV, the mean ε₂, smoothed by 0.1 eV, has peaks of 6.9 at 2.5 eV, 8.7 at 4.1 eV and 8.5 at 4.8 eV.", "Light of 589 nm lies above the direct gap, so the index there is the real part of a complex one, which we haven't tested and which can change fast with the wavelength. The mean index doesn't rise from 656 nm to 486, where it is 3.30 and 2.95, so it has no Abbe number.", "Sunlight (AM1.5G) offers 47.5 mA/cm² above the band gap of 1.01 eV, of which a film 500 nm thick on a mirror, with no reflection at its front, absorbs 44.3. With only the radiative loss of a perfect absorber with that gap, a film's efficiency would be 29.4%.", "Spin–orbit coupling, which is left out, narrows the least direct gap by 0.57 eV, and may move the onsets by as much. A solar cell's efficiency could be far from this one.", "Spin–orbit coupling may invert these bands, which would make this spectrum's edge false."]}, "run_times": {"this_property": ["HSE06 single point with band energies (9 atoms, 64 k-points, bands at 1 k-point): 10 s on 16 vCPUs (AMD EPYC).", "r²SCAN+rVV10 single point with independent-particle optics (9 atoms, 100 k-points, 50-point k-mesh for the optics, 134 bands, k·p interpolation between the k-points): 1.8 min on 4 vCPUs (Intel Xeon).", "r²SCAN+rVV10 single point with independent-particle optics (9 atoms, 100 k-points, 1 k-point for the optics, 41 empty bands): 59 s on 4 vCPUs (Intel Xeon).", "Together these used 14 vCPU-minutes."]}}